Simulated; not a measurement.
{"formula": "PaHSBr", "space_group": "R3m", "property": "band gap", "method": {"name": "HSE06, without phonons or spin–orbit coupling", "program": "dft", "known_error": "We have no test on such magnets, and in our tests on four magnetic dioxides of actinides HSE06 missed the measured gap by 0.3 eV on average."}, "notes": ["The least direct gap is taken within one spin.", "HSE06's band edges were sought on its k-mesh, at points where the ground state's bands lie at or near their edges, and where its own levels pointed to a narrower gap. So a place that symmetry doesn't fix is usually taken from those bands, and is only rough.", "HSE06 with spin–orbit coupling isn't set up here for magnets.", "Spin–orbit coupling, which is left out, splits a partly filled f shell, and may change this gap markedly.", "Coordinates of k are in the reciprocal axes of the conventional cell.", "The remaining notes are on the crystal's structure and ground state.", "Few compounds of Pa have been made, so a missing competing phase is likelier than usual.", "A partly filled 5f shell has several states in r²SCAN, and a calculation can end in one that is up to 0.1 eV per atom above the lowest, with another gap and another ranking of the magnetic orders.", "r²SCAN puts the filled 5f levels of protactinium too high and the empty ones too low, which can close a gap, and then makes its magnetic order unreliable.", "r²SCAN+rVV10 can give a metal moments that are too large, or that the real one lacks, and can choose the wrong order."], "caution": "Some of these results are doubtful; see the notes after them.", "values": {"band_gap_eV": 2.1, "gap_type": "indirect", "valence_top_at": "zone-boundary point k = (0, 0, 1.5)", "conduction_bottom_at": "zone-boundary point k = (0.5, 0, 0.5)", "least_direct_gap_eV": 2.25, "least_direct_gap_at": "near k = (0.06, 0.17, 0.1)", "band_gap_with_spin_orbit_eV": null, "sizes_of_the_largest_moments_within_atomic_spheres_μB": {"Pa": 0.76}}, "structure": {"cell": {"a": 3.88, "c": 19.971}, "sites": [["Pa", "3a", 0, 0, 0], ["H", "3a", 0, 0, 0.3413], ["S", "3a", 0, 0, 0.5889], ["Br", "3a", 0, 0, 0.7683]], "relaxed_in": "r²SCAN+rVV10", "starting_structure": "a calculated one from the Alexandria database"}, "ground_state": {"method": "r²SCAN+rVV10", "program": "dft", "energy_above_hull_meV_per_atom": 25, "band_gap_eV": 0.0, "band_gap_with_spin_orbit_eV": 0.0, "magnetic_order": "ferromagnetic", "kind_of_order_is_decided_in_this_method": false}, "notes_on_the_results": {"notes": ["Both edges belong to the majority spin.", "HSE06's state is the lower of two that were found with the d or f orbitals filled differently, by 7 meV per atom.", "The structure was relaxed as a metal's, since r²SCAN+rVV10 leaves it no gap.", "The remaining notes are on the crystal's structure and ground state.", "The ground state's moments on protactinium are the spins alone, without the orbital moments that spin–orbit coupling brings. The real moments on protactinium, and their order, may be quite different, or they may vanish.", "The magnetic order is undecided, since the lowest states are too close to rank with confidence."]}, "run_times": {"this_property": ["HSE06 single point with band energies, 4 runs (4 atoms, 196 k-points, spin-polarised): from 58 s (bands at 4 k-points) to 4.5 min (bands at 15 k-points) on 16 vCPUs (Intel Xeon), summing to 12 min.", "PBEsol+U single point, 2 runs (4 atoms, 32 k-points, spin-polarised): 5 to 6 s each on 4 vCPUs (Intel Xeon).", "PBEsol+U search for the lowest filling of the orbitals (4 atoms, 32 k-points, spin-polarised, light settings): 16 s on 4 vCPUs (Intel Xeon).", "Together these used 3.3 vCPU-hours."]}}